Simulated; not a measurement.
{"fragment": "Ru(dmbd)(CO)3", "formula": "RuC9H10O3", "covered_by": "CH3CH(CH2)CH3*, 3 in the cell, or 1.9 a nm²", "abbreviations": {"CH3CH(CH2)CH3": "isobutyl, C4H9", "dmbd": "2,3-dimethylbutadiene, C6H10"}, "face": "RuAl(100)", "about": "Part of a network of reactions for the thermal atomic layer deposition of RuAl on itself. The slab was cut from the crystal at rev-vdW-DF2's lattice (a = 2.993 Å), and is 8.8 Å thick, with its lowest 57% of atoms held and Al outermost. In rev-vdW-DF2 it had the lowest surface energy of 8 endings of 5 low-index faces that aren't polar, each in its smallest cell, at chemical potentials midway between those of the film's equilibria with its two neighbouring solids. In rev-vdW-DF2's tests of this slab with Cl, CO and an adatom, a finer k-mesh than the energies' moved an energy of adsorption by up to 0.02 eV (0.9%), a wider cell (where the site was the same) by 0.02 eV (0.9%), and more held layers by 0.02 eV (1.2%), where the percentages are of those energies' mean size.", "method": "Plane-wave PAW DFT in our DFT code. rev-vdW-DF2 made the structures and vibrations, from starts that learned potentials proposed, and r²SCAN+rVV10, optB88-vdW and RPBE are single points on those structures. optB88-vdW is close kin to rev-vdW-DF2, so their agreement shows little. RPBE has no dispersion, so it binds large fragments too weakly, to the slab and to each other. A star marks what is adsorbed. Energies are electronic, with no zero-point energy unless they say so. PET-MAD ran with D3 dispersion. The slab is Al72Ru54, with its lowest 72 atoms held, in a cell of 1.61 nm² by 30 Å, with a dipole correction. Its k-mesh is 2×2 shifted for structures and 3×3 for energies, which are extrapolated from a Gaussian smearing of 0.2 eV. Each energy had a search for lower electronic states. rev-vdW-DF2's also tested for a magnet, and the other methods have spin only where it found one. In a bond or a structure the slab's atoms are marked (s) and the layer's (l), and z is from the slab's highest atom under the layer alone. Atoms count as bonded within 1.22 times the sum of their covalent radii plus 0.1 Å, and hollows of different stacking aren't told apart. Wavenumbers are with the slab held still, so by the reduced mass the stretch of a bond to one of its atoms is too low, by up to about half where that atom is much the lighter. The layer is held still too, so the stretch of a heavy atom's bond to one of its light atoms can be several times too low. The layer's copies are spectators, and whatever the equation names is added to them. Every structure has that same count, which stay whole on the slab but are arranged anew, and its energy is taken against the layer alone, as its own search arranged it, which needn't be the lowest way. What is added can squeeze the spectators into the rest of a small cell, which can cost more than on a wide face at this coverage. Only a metal atom that is added, bare or in a complex, may bond to spectators, and not if one of its ligands is their like. Any other bond to one counts as another species, and so as another step. Whether such a layer would form, or last at a process's temperature, isn't tested here.", "the_layer_alone_in_rev-vdW-DF2": {"copies_by_their_bonds": {"C to 1 Al": 3}}, "known_errors": ["Against 9 binding energies of H, O and small molecules on Ru, Rh and Ir, derived from measurements, the mean absolute error was 0.33 eV (29% of the mean size) in rev-vdW-DF2, 0.49 (43%) in r²SCAN+rVV10, 0.33 (29%) in optB88-vdW and 0.29 (25%) in RPBE. In rev-vdW-DF2, all of them were too strong. RPBE's error is mostly that of NH₃ and two alkanes, which it binds too weakly or not at all. In rev-vdW-DF2, 7 differences between them of over 0.2 eV (0.61 on average) were 25% off, and 100% had the right sign. So rev-vdW-DF2 missed our pass mark (0.2 eV and 25%, with differences under 50% off and 85% right in sign). Trends between faces are barely tested. No measured case had a halogen, a precursor or a large ligand, or was on Mo or a compound.", "In all 26 whole reactions that were checked against tabulated enthalpies (of metal halides, carbonyls and RuO₄), all four methods put the way from the gaseous precursor to the film too far uphill, by a mean 1.6 to 1.9 eV a molecule (47% to 57% of the mean size). Their spread doesn't show this error, and how it's shared among the steps is unknown.", "That check is of clean faces. Among spectators only two values were checked, water's binding among O on Ru and CO's barrier to burning among O on Rh (with 0.44 of a layer, against the measured 0.5), and the mean absolute error was 0.18 eV (20% of the mean size) in rev-vdW-DF2, 0.33 (37%) in r²SCAN+rVV10, 0.18 (21%) in optB88-vdW and 0.27 (30%) in RPBE. These are too few for a pass.", "A lower arrangement may exist. A fragment that is no step's reactant has seldom had such a start.", "Of 161 random states and tops on covered faces, a search twice as long from another seed found one lower by over 0.1 eV for 29 (18%), by 1.12 eV at most, and only a higher one for 25. It found one for 1 of the 2 that had none.", "In 14 random cases with no spin in the narrower cells, VASP's r²SCAN+rVV10 gave the saddles' heights over their two ends within 0.008 eV of this program's on average (1.0% of their mean size), and 0.04 eV at worst."], "search": "The learned potential PET-MAD relaxed 56 starts, and then 32 changes to the lowest. The starts brought the free molecule down onto the layer or into a hole in it, or took its poses from the clean face, so a lower form may lie behind a barrier. One more had DFT's state on the clean face, held while the spectators settled. Another learned potential relaxed the lowest again. DFT relaxed 6 of the proposed structures.", "reaction": "Ru(dmbd)(CO)3(g) → Ru(dmbd)(CO)3*", "its_energy_eV": {"covered": {"rev-vdW-DF2": -1.46, "r²SCAN+rVV10": -1.42, "optB88-vdW": -1.73, "RPBE": 0.42, "range": "2.15 eV, 171% of their mean size (0.31 eV without RPBE)", "signs": "differ, but only by RPBE's"}, "clean": {"rev-vdW-DF2": -1.4, "r²SCAN+rVV10": -1.39, "optB88-vdW": -1.59, "RPBE": 0.14}}, "rise_from_the_clean_face_eV": {"rev-vdW-DF2": -0.06, "r²SCAN+rVV10": -0.03, "optB88-vdW": -0.14, "RPBE": 0.28, "range": "0.42 eV, 329% of their mean size (0.11 eV without RPBE)", "signs": "differ, but only by RPBE's"}, "in_rev-vdW-DF2": {"bonded": "Ru to 1 Al; C to 1 Al (×2); O to 1 Al (×2)", "bonded_on_the_clean_face": "Ru to 1 Al; C to 1 Al; O to 1 Al (×2)", "bonds_to_the_slab_Å": {"Ru1–Al(s)": [2.85], "C20–Al(s)": [2.53], "O21–Al(s)": [2.08], "C22–Al(s)": [2.05], "O23–Al(s)": [1.89]}, "own_bonds_Å": {"Ru1–C2": 2.22, "Ru1–C5": 2.21, "C2–C5": 1.44, "C5–C6": 1.5, "Ru1–C10": 2.25, "C5–C10": 1.44, "Ru1–C11": 2.25, "C10–C11": 1.43, "C10–C14": 1.5, "Ru1–C18": 1.9, "C18–O19": 1.16, "Ru1–C20": 1.86, "C20–O21": 1.21, "Ru1–C22": 2.23, "C22–O23": 1.3}, "bader_charge_e": -1.96, "bader_charges_e": {"Ru1": 0.66, "C2": -0.15, "C5": -0.07, "C6": 0.04, "C10": -0.06, "C11": -0.2, "C14": 0.04, "C18": 0.88, "O19": -1.15, "C20": 0.51, "O21": -1.29, "C22": -0.04, "O23": -1.33}, "work_function_eV": {"the_layer_alone": 3.75, "with_it": 3.6}, "to_the_nearest_spectators_Å": ["H3–H(l) 2.44", "O23–H(l) 2.66", "O21–H(l) 2.71"], "structure_Å": "Ru1 0.00 0.00 2.63; C2 1.47 -0.61 4.19; H3 1.43 -1.64 4.56; H4 2.46 -0.28 3.87; C5 0.52 0.31 4.76; C6 -0.34 -0.07 5.93; H7 -1.35 0.36 5.87; H8 0.12 0.28 6.87; H9 -0.43 -1.16 6.00; C10 0.46 1.61 4.14; C11 1.28 1.83 2.98; H12 1.11 2.78 2.46; H13 2.29 1.44 2.92; C14 -0.48 2.68 4.62; H15 -0.67 3.42 3.83; H16 -0.01 3.21 5.46; H17 -1.44 2.28 4.97; C18 -0.97 -1.62 2.77; O19 -1.59 -2.60 2.90; C20 -1.45 0.99 2.01; O21 -2.35 1.76 1.79; C22 1.67 -0.85 1.44; O23 2.85 -0.30 1.58; Al(s) -0.58 0.00 -0.15; Al(s) -2.77 2.12 -0.23; Al(s) 1.46 -2.12 -0.16; Al(s) 3.54 -0.06 -0.16; H(l) 2.52 -3.56 3.53; H(l) 5.32 0.10 2.47; H(l) -3.12 3.72 3.50"}, "notes": ["Ru(dmbd)(CO)3* is bound differently on the clean face (Ru to 1 Al; C to 1 Al; O to 1 Al (×2)), so the two faces' values are of unlike states."], "run_times": ["a search for a fragment's layers with the learned potential PET-MAD (269 atoms): 10,760 s on 16 vCPUs (AMD EPYC).", "anneals by molecular dynamics, and relaxations with a learned potential, and not DFT (165 atoms): 103 s on one shared H100.", "relaxations with a learned potential, and not DFT, 2 runs (165 to 188 atoms): 2 to 7 s each on one shared H100.", "rev-vdW-DF2 relaxation of a slab in our DFT code, 10 runs (165 to 188 atoms): 365 to 1,796 s each on 16 vCPUs (AMD EPYC, Intel Xeon).", "rev-vdW-DF2 single point on a slab in our DFT code, with a search for lower electronic states, 4 runs (165 to 188 atoms): 59 to 445 s each on 16 vCPUs (AMD EPYC, Intel Xeon).", "a search for a fragment's poses with the learned potential PET-MAD (149 atoms): 1,416 s on 16 vCPUs (AMD EPYC).", "a search for a fragment's poses among spectators with the learned potential PET-MAD (188 atoms): 742 s on 16 vCPUs (AMD EPYC).", "a search for spectators' places around a held fragment with the learned potential PET-MAD (188 atoms): 257 s on 16 vCPUs (AMD EPYC).", "r²SCAN+rVV10 single point on a slab in our DFT code, with a search for lower electronic states, 2 runs (165 to 188 atoms): 308 to 490 s each on 16 vCPUs (AMD EPYC, Intel Xeon).", "optB88-vdW single point on a slab in our DFT code, with a search for lower electronic states, 2 runs (165 to 188 atoms): 125 to 137 s each on 16 vCPUs (AMD EPYC).", "RPBE single point on a slab in our DFT code, with a search for lower electronic states, 2 runs (165 to 188 atoms): 91 to 139 s each on 16 vCPUs (AMD EPYC).", "rev-vdW-DF2 force constants of an adsorbate by finite differences in our DFT code, 4 runs (188 atoms): 851 to 1,304 s each on 16 vCPUs (AMD EPYC)."]}